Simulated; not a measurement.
{"formula": "Zn4B6O13", "space_group": "I-43m", "property": "Seebeck coefficient against doping and temperature", "of": {"carriers": "electrons"}, "method": {"name": "Boltzmann equation at a constant relaxation time, on HSE06's bands with spin–orbit coupling, as our own script fitted them to its levels and r²SCAN's", "program": "The DFT code and BoltzTraP2 26.3.1"}, "notes": ["BoltzTraP2 interpolated the bands from 58 k-points that symmetry leaves distinct, and misses further points near the edges by about 1 meV.", "Each mass is that of one parabolic band with as many electrons and the same conductivity or Seebeck coefficient.", "While one sign of carrier conducts, the coefficient depends on how the relaxation time changes with energy, and not on its length. The second set of values has scattering in proportion to the density of states, which in doped crystals missed measurements by more, nearly always falling short, and sometimes had the wrong sign.", "The highest power factor is sought among the dopings of 10¹⁷ to 10²¹ per cm³ that give the coefficient the carriers' own sign, and leave the Fermi level within 0.5 eV of the gap.", "Doping only moves the Fermi level in the static crystal's bands, which is crude at 10²¹ per cm³. Phonon drag and polarons are left out, and whether the crystal can be so doped or so heated isn't calculated.", "The remaining notes are on the crystal's structure and ground state.", "The gap in r²SCAN is typically 20 to 30% too narrow, by our tests."], "caution": "Some of these results are doubtful; see the notes after them.", "structure": {"cell": {"a": 7.462}, "sites": [["Zn", "8c", 0.1527, 0.1527, 0.1527], ["B", "12d", 0.25, 0.5, 0], ["O", "2a", 0, 0, 0], ["O", "24g", 0.14, 0.14, 0.4151]], "relaxed_in": "r²SCAN", "starting_structure": "a measured one from the Crystallography Open Database"}, "values": {"net_doping_per_cm3": [1e+18, 1e+19, 1e+20, 1e+21], "seebeck_coefficient_microvolt_per_K": {"300 K": [-436, -243, -87, -20], "600 K": [-528, -332, -151, -40], "900 K": [-583, -386, -197, -58]}, "seebeck_coefficient_with_scattering_by_density_of_states_microvolt_per_K": {"300 K": [-384, -195, -53, 4], "600 K": [-473, -278, -103, 6], "900 K": [-524, -327, -141, 2]}, "conductivity_over_relaxation_time_1e18_per_ohm_m_s": {"300 K": [0.042, 0.42, 3.9, 25], "600 K": [0.039, 0.39, 3.7, 24], "900 K": [0.036, 0.36, 3.4, 22]}, "fermi_level_above_the_conduction_band_bottom_eV": {"300 K": [-0.07, 0.0, 0.11, 0.44], "600 K": [-0.19, -0.07, 0.09, 0.43], "900 K": [-0.34, -0.15, 0.05, 0.4]}, "conductivity_mass_in_electron_masses": {"300 K": [0.67, 0.68, 0.72, 1.1], "600 K": [0.72, 0.73, 0.77, 1.2], "900 K": [0.79, 0.79, 0.83, 1.3]}, "seebeck_mass_in_electron_masses": {"300 K": [0.64, 0.64, 0.66, 0.67], "600 K": [0.65, 0.66, 0.67, 0.66], "900 K": [0.67, 0.67, 0.67, 0.65]}, "highest_power_factor_over_relaxation_time_1e10_W_per_m_K2_s": {"300 K": 3.2, "600 K": 8.5, "900 K": 14}, "doping_at_that_power_factor_per_cm3": {"300 K": 4e+19, "600 K": 1e+20, "900 K": 2e+20}, "seebeck_coefficient_at_that_power_factor_microvolt_per_K": {"300 K": -138, "600 K": -141, "900 K": -150}, "gap_of_these_bands_eV": 5.48}, "ground_state": {"method": "r²SCAN", "program": "dft", "energy_above_hull_meV_per_atom": 0, "magnetic_order": "none"}, "notes_on_the_results": {"notes": ["The bands are r²SCAN's, corrected by a fit to HSE06's own levels at 34 k-points. Near the edges the fit misses a point that is left out of it by about 3 meV, on average.", "The bands have a gap of 5.48 eV, against a gap of 4.10 eV in r²SCAN with spin–orbit coupling.", "Within 0.3 eV of their bottom, the conduction bands have minima at Γ (one valley)."], "on_the_method": {"known_error": "In our only tests with gaps over 1 eV in r²SCAN, on three oxides and TiCoSb, whose gaps reach 2.2 eV, it fell short of all 14 measured coefficients, typically by a third."}}, "run_times": {"this_property": ["r²SCAN+SOC single point with band energies, 4 runs (23 atoms, 4×4×4 k-mesh): from 13 s (bands at 2 k-points) to 62 s (bands at 76 k-points) on 16 vCPUs (AMD EPYC), summing to 1.8 min.", "Gaussian-process model of a hybrid's correction to the bands, 3 runs: 1 to 2 s each on 4 vCPUs (AMD EPYC), summing to 4 s.", "HSE06+SOC single point with band energies, 3 runs (23 atoms, 3×3×3 k-mesh, light settings): from 4.0 min (bands at 9 k-points) to 5.0 min (bands at 12 k-points) on 16 vCPUs (AMD EPYC), summing to 13 min.", "BoltzTraP2, band interpolation and Boltzmann transport (23 atoms, 26 bands, 58 irreducible k-points): 9 s on 4 vCPUs (AMD EPYC).", "BoltzTraP2, band interpolation and search for valleys (23 atoms, 26 bands, 58 irreducible k-points): 3 s on 4 vCPUs (AMD EPYC).", "Together these used 4.0 vCPU-hours."]}}